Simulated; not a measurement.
{"series": "Hf0.5Zr0.5O2 with 2 X on cation sites, in a cell of 32 formula units, as a (001) film at -2% strain", "what_changes": "the element X", "about": "These values are gathered from the members' own records, and the series may have further members that aren't given here. A pair of members is compared in the methods that have both. The methods disagree on it if two put it in opposite orders, each by more than any stated margin, and it's otherwise too close to tell if one is within that margin. Signs are counted likewise. A percentage is null where the mean size is within the margin. Agreement between methods doesn't show that they're right.", "quantities": [{"quantity": "the monoclinic (P2₁/c) phase's energy over that of the polar phase in the film's named orientation, in meV per formula unit", "methods_and_checks": ["DFT, from structures that the learned potential PET-MAD proposed. Each semilocal functional has its own relaxations, and any other method is a single point on those of r²SCAN+rVV10. A film is a bulk cell, strained from its own composition's stress-free polar phase. This phase takes its lowest orientation on that plane in r²SCAN+rVV10, while the polar one that it's set against isn't turned. The other methods mostly keep that orientation, which needn't be their lowest. The nearest checks against measurements follow, for r²SCAN+rVV10. The tetragonal phase's energy over the monoclinic's at 0 K, against the heats of that change in hot HfO2 and ZrO2: 28% too high on 2 values (mark 30%); the change is 98% off. This missed our marks. Whether the dopants with which one lab found a high remanent polarisation (Y, La, Sr, Ba, Nd, Sm and Er) favour polar over monoclinic HfO2, at 6.25%, more than those with a low one (Al, Ga, In, Mg, Co and Ni): 42 of 42 pairs go the right way. This met our marks. The order within either group wasn't tested. Which way HfO2's phases move with more Y, Sr, Ba, Mg or Ce, against experiment: 5 of 6 go the right way. This met our marks. The wrong one is Mg's."], "members": [{"member": "Si", "note": "Its own record lists a doubt. The cell that is listed as the monoclinic phase is strongly distorted, and lies 33% of the way to the tetragonal phase.", "r²SCAN": -45.6, "PBEsol": -37.4, "LDA": -26.6, "HSE06": -61.6}, {"member": "Ge", "r²SCAN+rVV10": -33.1, "r²SCAN": -44.6, "PBEsol": -48.8, "LDA": -39.6, "HSE06": -55.0}, {"member": "Ce", "r²SCAN+rVV10": -14.2, "r²SCAN": -30.4, "PBEsol": -30.3, "LDA": -16.1, "HSE06": -38.2}, {"member": "Ti", "r²SCAN+rVV10": -35.7, "r²SCAN": -50.6, "PBEsol": -51.4, "LDA": -39.2, "HSE06": -58.0}, {"member": "Sn", "r²SCAN+rVV10": -28.0, "r²SCAN": -43.5, "PBEsol": -43.1, "LDA": -30.7, "HSE06": -51.0}]}, {"quantity": "the tetragonal (P4₂/nmc) phase's energy over that of the polar phase in the film's named orientation, in meV per formula unit", "methods_and_checks": ["DFT, from structures that the learned potential PET-MAD proposed. Each semilocal functional has its own relaxations, and any other method is a single point on those of r²SCAN+rVV10. A film is a bulk cell, strained from its own composition's stress-free polar phase. This phase takes its lowest orientation on that plane in r²SCAN+rVV10, while the polar one that it's set against isn't turned. The other methods mostly keep that orientation, which needn't be their lowest. The nearest checks against measurements follow, for r²SCAN+rVV10. The tetragonal phase's energy over the monoclinic's at 0 K, against the heats of that change in hot HfO2 and ZrO2: 28% too high on 2 values (mark 30%); the change is 98% off. This missed our marks. Whether the dopants with which one lab found a high remanent polarisation (Y, La, Sr, Ba, Nd, Sm and Er) favour polar over monoclinic HfO2, at 6.25%, more than those with a low one (Al, Ga, In, Mg, Co and Ni): 42 of 42 pairs go the right way. This met our marks. The order within either group wasn't tested. Which way HfO2's phases move with more Y, Sr, Ba, Mg or Ce, against experiment: 5 of 6 go the right way. This met our marks. The wrong one is Mg's."], "members": [{"member": "Si", "note": "Its own record lists a doubt. The cell that is listed as tetragonal is so only on average. It has distorted with the cell's own period, and only 40% of the Hf and Zr that could have eight bonds keep them. An undistorted tetragonal phase would lie higher.", "r²SCAN+rVV10": -46.5, "r²SCAN": -40.9, "PBEsol": -34.6, "LDA": -40.9, "HSE06": -49.4}, {"member": "Ge", "r²SCAN+rVV10": 1.4, "r²SCAN": 6.1, "PBEsol": 1.9, "LDA": -13.1, "HSE06": -1.8}, {"member": "Ce", "r²SCAN+rVV10": 33.1, "r²SCAN": 38.5, "PBEsol": 26.8, "LDA": 9.1, "HSE06": 32.5}, {"member": "Ti", "note": "Its own record lists a doubt. Of the Hf and Zr that could have eight bonds in the tetragonal cell, fewer keep them in r²SCAN (33%) than in r²SCAN+rVV10 (100%). So that cell has distorted there, and part of the difference between the functionals is one of structure.", "r²SCAN+rVV10": 43.3, "PBEsol": 39.5, "LDA": 28.0, "HSE06": 37.6}, {"member": "Sn", "note": "Its own record lists a doubt. Of the Hf and Zr that could have eight bonds in the tetragonal cell, fewer keep them in r²SCAN (40%) and PBEsol (47%) than in r²SCAN+rVV10 (77%). So that cell has distorted there, and part of the difference between the functionals is one of structure.", "r²SCAN+rVV10": 43.9, "PBEsol": 39.9, "LDA": 29.4, "HSE06": 36.2}]}, {"quantity": "the best-oriented polar phase's energy over that of the polar phase in the film's named orientation, in meV per formula unit", "methods_and_checks": ["DFT, from structures that the learned potential PET-MAD proposed. Each semilocal functional has its own relaxations, and any other method is a single point on those of r²SCAN+rVV10. A film is a bulk cell, strained from its own composition's stress-free polar phase. This phase takes its lowest orientation on that plane in r²SCAN+rVV10, while the polar one that it's set against isn't turned. The other methods mostly keep that orientation, which needn't be their lowest. The nearest checks against measurements follow, for r²SCAN+rVV10. The tetragonal phase's energy over the monoclinic's at 0 K, against the heats of that change in hot HfO2 and ZrO2: 28% too high on 2 values (mark 30%); the change is 98% off. This missed our marks. Whether the dopants with which one lab found a high remanent polarisation (Y, La, Sr, Ba, Nd, Sm and Er) favour polar over monoclinic HfO2, at 6.25%, more than those with a low one (Al, Ga, In, Mg, Co and Ni): 42 of 42 pairs go the right way. This met our marks. The order within either group wasn't tested. Which way HfO2's phases move with more Y, Sr, Ba, Mg or Ce, against experiment: 5 of 6 go the right way. This met our marks. The wrong one is Mg's."], "members": [{"member": "Si", "r²SCAN+rVV10": -8.9, "r²SCAN": -5.2, "PBEsol": -0.8, "LDA": -0.9, "HSE06": -4.8}, {"member": "Ge", "r²SCAN+rVV10": -9.5, "r²SCAN": -5.6, "PBEsol": -10.4, "LDA": -14.3, "HSE06": -16.1}, {"member": "Ce", "r²SCAN+rVV10": -23.8, "r²SCAN": -22.7, "PBEsol": -22.9, "LDA": -24.4, "HSE06": -26.3}, {"member": "Ti", "r²SCAN+rVV10": -20.4, "r²SCAN": -16.6, "PBEsol": -19.8, "LDA": -22.6, "HSE06": -24.9}, {"member": "Sn", "r²SCAN+rVV10": -21.9, "r²SCAN": -19.3, "PBEsol": -21.2, "LDA": -23.3, "HSE06": -26.5}], "agreement": {"margin": 2.0, "all methods": {"on_each_member's_sign": {"agree": 4, "disagree": 0, "too_close_to_tell": 1}, "on_each_pair's_order": {"agree": 6, "disagree": 0, "too_close_to_tell": 4}}, "r²SCAN against r²SCAN+rVV10": {"on_each_member's_sign": {"agree": 5, "disagree": 0}, "on_each_pair's_order": {"agree": 7, "disagree": 0, "too_close_to_tell": 3}, "mean_difference": 3.02, "mean_absolute_difference_as_percent_of_the_mean_size": 17.9, "mean_absolute_difference_in_changes_between_members_as_percent_of_their_mean_size": 16.1}, "PBEsol against r²SCAN+rVV10": {"on_each_member's_sign": {"agree": 4, "disagree": 0, "too_close_to_tell": 1}, "on_each_pair's_order": {"agree": 7, "disagree": 0, "too_close_to_tell": 3}, "mean_difference": 1.88, "mean_absolute_difference_as_percent_of_the_mean_size": 13.3, "mean_absolute_difference_in_changes_between_members_as_percent_of_their_mean_size": 43.4}, "LDA against r²SCAN+rVV10": {"on_each_member's_sign": {"agree": 4, "disagree": 0, "too_close_to_tell": 1}, "on_each_pair's_order": {"agree": 6, "disagree": 0, "too_close_to_tell": 4}, "mean_difference": -0.2, "mean_absolute_difference_as_percent_of_the_mean_size": 20.1, "mean_absolute_difference_in_changes_between_members_as_percent_of_their_mean_size": 64.5}, "HSE06 against r²SCAN+rVV10": {"on_each_member's_sign": {"agree": 5, "disagree": 0}, "on_each_pair's_order": {"agree": 6, "disagree": 0, "too_close_to_tell": 4}, "mean_difference": -2.82, "mean_absolute_difference_as_percent_of_the_mean_size": 26.4, "mean_absolute_difference_in_changes_between_members_as_percent_of_their_mean_size": 55.7}}}, {"quantity": "the polar phase's gap, in eV", "methods_and_checks": ["DFT, from structures that the learned potential PET-MAD proposed. Each semilocal functional has its own relaxations, and any other method is a single point on those of r²SCAN+rVV10. A film is a bulk cell, strained from its own composition's stress-free polar phase. The gap counts a defect's level. The nearest checks against measurements follow. The HSE06 gap, against a film of Hf0.5Zr0.5O2: 6% too high on 1 value (mark 10%). This met our marks."], "members": [{"member": "Si", "r²SCAN+rVV10": 4.39, "r²SCAN": 4.42, "PBEsol": 3.95, "LDA": 3.93, "HSE06": 5.54}, {"member": "Ge", "r²SCAN+rVV10": 4.32, "r²SCAN": 4.34, "PBEsol": 3.66, "LDA": 3.68, "HSE06": 5.48}, {"member": "Ce", "r²SCAN+rVV10": 2.48, "r²SCAN": 2.43, "PBEsol": 2.18, "LDA": 2.23, "HSE06": 4.13}, {"member": "Ti", "r²SCAN+rVV10": 3.45, "r²SCAN": 3.43, "PBEsol": 3.06, "LDA": 3.07, "HSE06": 4.74}, {"member": "Sn", "r²SCAN+rVV10": 4.42, "r²SCAN": 4.39, "PBEsol": 3.75, "LDA": 3.8, "HSE06": 5.54}], "agreement": {"margin": 0.03, "all methods": {"on_each_member's_sign": {"agree": 5, "disagree": 0}, "on_each_pair's_order": {"agree": 9, "disagree": 0, "too_close_to_tell": 1}}, "r²SCAN against r²SCAN+rVV10": {"on_each_member's_sign": {"agree": 5, "disagree": 0}, "on_each_pair's_order": {"agree": 9, "disagree": 0, "too_close_to_tell": 1}, "mean_difference": -0.01, "mean_absolute_difference_as_percent_of_the_mean_size": 0.8, "mean_absolute_difference_in_changes_between_members_as_percent_of_their_mean_size": 4.4}, "PBEsol against r²SCAN+rVV10": {"on_each_member's_sign": {"agree": 5, "disagree": 0}, "on_each_pair's_order": {"agree": 9, "disagree": 0, "too_close_to_tell": 1}, "mean_difference": -0.492, "mean_absolute_difference_as_percent_of_the_mean_size": 12.9, "mean_absolute_difference_in_changes_between_members_as_percent_of_their_mean_size": 21.0}, "LDA against r²SCAN+rVV10": {"on_each_member's_sign": {"agree": 5, "disagree": 0}, "on_each_pair's_order": {"agree": 9, "disagree": 0, "too_close_to_tell": 1}, "mean_difference": -0.47, "mean_absolute_difference_as_percent_of_the_mean_size": 12.3, "mean_absolute_difference_in_changes_between_members_as_percent_of_their_mean_size": 21.2}, "HSE06 against r²SCAN+rVV10": {"on_each_member's_sign": {"agree": 5, "disagree": 0}, "on_each_pair's_order": {"agree": 9, "disagree": 0, "too_close_to_tell": 1}, "mean_difference": 1.27, "mean_absolute_difference_as_percent_of_the_mean_size": 33.4, "mean_absolute_difference_in_changes_between_members_as_percent_of_their_mean_size": 24.9}}}, {"quantity": "the barrier to uniform reversal by the tetragonal structure, in meV per formula unit", "methods_and_checks": ["DFT, from structures that the learned potential PET-MAD proposed. Each semilocal functional has its own relaxations, and any other method is a single point on those of r²SCAN+rVV10. A film is a bulk cell, strained from its own composition's stress-free polar phase. A barrier is its top over the starting state, so it leaves out the larger climb from any lower structure on the way. Barriers have no measured values. The nearest checks against measurements follow, for r²SCAN+rVV10. The steepest slope of a uniform reversal's energy against its polarisation, on the route where it's least, against the coercive fields along c of (111) HfO2 films with Ce, Y or Zr: 7.7 times as large on 5 values (mark 50%). This missed our marks. Films switch by nuclei and moving walls."], "members": [{"member": "Si", "r²SCAN+rVV10": 37.9, "r²SCAN": 38.9, "PBEsol": 49.2, "LDA": 49.7, "HSE06": 36.8}, {"member": "Ge", "r²SCAN+rVV10": 42.8, "r²SCAN": 41.3, "PBEsol": 40.2, "LDA": 38.7, "HSE06": 36.6}, {"member": "Ce", "r²SCAN+rVV10": 52.0, "r²SCAN": 51.9, "PBEsol": 45.9, "HSE06": 47.6}, {"member": "Ti", "note": "Its own record lists a doubt. In r²SCAN the band by the tetragonal structure settled on another way than in r²SCAN+rVV10, so its top (93.2 meV per formula unit) isn't counted as this route's barrier.", "r²SCAN+rVV10": 66.6, "PBEsol": 61.7, "LDA": 60.1, "HSE06": 58.7}, {"member": "Sn", "r²SCAN+rVV10": 67.5, "r²SCAN": 67.6, "PBEsol": 60.2, "LDA": 56.8, "HSE06": 60.1}]}, {"quantity": "the barrier to uniform reversal across the cation planes, in meV per formula unit", "methods_and_checks": ["DFT, from structures that the learned potential PET-MAD proposed. Each semilocal functional has its own relaxations, and any other method is a single point on those of r²SCAN+rVV10. A film is a bulk cell, strained from its own composition's stress-free polar phase. A barrier is its top over the starting state, so it leaves out the larger climb from any lower structure on the way. Barriers have no measured values. The nearest checks against measurements follow, for r²SCAN+rVV10. The steepest slope of a uniform reversal's energy against its polarisation, on the route where it's least, against the coercive fields along c of (111) HfO2 films with Ce, Y or Zr: 7.7 times as large on 5 values (mark 50%). This missed our marks. Films switch by nuclei and moving walls."], "members": [{"member": "Si", "r²SCAN+rVV10": 159.1, "r²SCAN": 170.5, "PBEsol": 162.3, "LDA": 137.1, "HSE06": 182.1}, {"member": "Ge", "r²SCAN+rVV10": 135.2, "r²SCAN": 150.4, "PBEsol": 134.8, "LDA": 128.7, "HSE06": 165.3}, {"member": "Ce", "r²SCAN+rVV10": 125.9, "r²SCAN": 137.3, "PBEsol": 127.5, "LDA": 126.6, "HSE06": 151.3}, {"member": "Ti", "note": "Its own record lists a doubt. In LDA the band across the cation planes settled on another way than in r²SCAN+rVV10, so its top (115.3 meV per formula unit) isn't counted as this route's barrier.", "r²SCAN+rVV10": 117.0, "r²SCAN": 129.7, "PBEsol": 117.7, "HSE06": 140.5}, {"member": "Sn", "note": "Its own record lists a doubt. In PBEsol the band across the cation planes settled on another way than in r²SCAN+rVV10, so its top (130.4 meV per formula unit) isn't counted as this route's barrier. In LDA the band across the cation planes settled on another way than in r²SCAN+rVV10, so its top (128.8 meV per formula unit) isn't counted as this route's barrier.", "r²SCAN+rVV10": 140.7, "r²SCAN": 149.9, "HSE06": 166.2}], "agreement": {"margin": 2.0, "all methods": {"on_each_member's_sign": {"agree": 5, "disagree": 0}, "on_each_pair's_order": {"agree": 9, "disagree": 0, "too_close_to_tell": 1}}, "r²SCAN against r²SCAN+rVV10": {"on_each_member's_sign": {"agree": 5, "disagree": 0}, "on_each_pair's_order": {"agree": 9, "disagree": 0, "too_close_to_tell": 1}, "mean_difference": 12.0, "mean_absolute_difference_as_percent_of_the_mean_size": 8.8, "mean_absolute_difference_in_changes_between_members_as_percent_of_their_mean_size": 13.4}, "HSE06 against r²SCAN+rVV10": {"on_each_member's_sign": {"agree": 5, "disagree": 0}, "on_each_pair's_order": {"agree": 9, "disagree": 0, "too_close_to_tell": 1}, "mean_difference": 25.5, "mean_absolute_difference_as_percent_of_the_mean_size": 18.8, "mean_absolute_difference_in_changes_between_members_as_percent_of_their_mean_size": 16.4}, "PBEsol against r²SCAN+rVV10": {"on_each_member's_sign": {"agree": 4, "disagree": 0}, "on_each_pair's_order": {"agree": 6, "disagree": 0}, "mean_difference": 1.28, "mean_absolute_difference_as_percent_of_the_mean_size": 1.1, "mean_absolute_difference_in_changes_between_members_as_percent_of_their_mean_size": 8.6}, "LDA against r²SCAN+rVV10": {"on_each_member's_sign": {"agree": 3, "disagree": 0}, "on_each_pair's_order": {"agree": 3, "disagree": 0}, "mean_difference": -9.27, "mean_absolute_difference_as_percent_of_the_mean_size": 6.9, "mean_absolute_difference_in_changes_between_members_as_percent_of_their_mean_size": 68.4}}}, {"quantity": "the barrier on the lowest free path found, in meV per formula unit", "methods_and_checks": ["DFT, from structures that the learned potential PET-MAD proposed. Each semilocal functional has its own relaxations, and any other method is a single point on those of r²SCAN+rVV10. A film is a bulk cell, strained from its own composition's stress-free polar phase. A barrier is its top over the starting state, so it leaves out the larger climb from any lower structure on the way. On a free path the rows of atoms needn't reverse in step, so its barrier depends on the cell's size. The main method is r²SCAN+rVV10. The other methods have only the saddle that is highest in the main one. Barriers have no measured values. The nearest checks against measurements follow, for r²SCAN+rVV10. The steepest slope of a uniform reversal's energy against its polarisation, on the route where it's least, against the coercive fields along c of (111) HfO2 films with Ce, Y or Zr: 7.7 times as large on 5 values (mark 50%). This missed our marks. Films switch by nuclei and moving walls."], "members": [{"member": "Si", "note": "Its own record lists a doubt. In PET-MAD the free path passes through a structure 27 meV per formula unit below both polar states. The barrier that is given counts from the start, and the climb out of that structure is larger.", "r²SCAN+rVV10": 1.6, "r²SCAN": 3.2, "PBEsol": 9.4, "LDA": 10.3, "HSE06": 2.4}, {"member": "Ge", "r²SCAN+rVV10": 19.7, "r²SCAN": 19.3, "PBEsol": 19.8, "LDA": 16.2, "HSE06": 15.4}, {"member": "Ce", "r²SCAN+rVV10": 34.3, "r²SCAN": 33.5, "PBEsol": 31.6, "LDA": 35.5, "HSE06": 36.7}, {"member": "Ti", "note": "Its own record lists a doubt. In PET-MAD the free path passes through a structure 50 meV per formula unit below both polar states. The barrier that is given counts from the start, and the climb out of that structure is larger.", "r²SCAN+rVV10": 30.1, "r²SCAN": 30.5, "PBEsol": 27.4, "LDA": 30.5, "HSE06": 32.9}, {"member": "Sn", "note": "Its own record lists a doubt. In PET-MAD the free path passes through a structure 44 meV per formula unit below both polar states. The barrier that is given counts from the start, and the climb out of that structure is larger.", "r²SCAN+rVV10": 31.2, "r²SCAN": 31.6, "PBEsol": 29.0, "LDA": 32.4, "HSE06": 34.2}], "agreement": {"margin": 2.0, "all methods": {"on_each_member's_sign": {"agree": 4, "disagree": 0, "too_close_to_tell": 1}, "on_each_pair's_order": {"agree": 8, "disagree": 0, "too_close_to_tell": 2}}, "r²SCAN against r²SCAN+rVV10": {"on_each_member's_sign": {"agree": 4, "disagree": 0, "too_close_to_tell": 1}, "on_each_pair's_order": {"agree": 8, "disagree": 0, "too_close_to_tell": 2}, "mean_difference": 0.24, "mean_absolute_difference_as_percent_of_the_mean_size": 3.1, "mean_absolute_difference_in_changes_between_members_as_percent_of_their_mean_size": 7.3}, "PBEsol against r²SCAN+rVV10": {"on_each_member's_sign": {"agree": 4, "disagree": 0, "too_close_to_tell": 1}, "on_each_pair's_order": {"agree": 9, "disagree": 0, "too_close_to_tell": 1}, "mean_difference": 0.06, "mean_absolute_difference_as_percent_of_the_mean_size": 13.3, "mean_absolute_difference_in_changes_between_members_as_percent_of_their_mean_size": 30.9}, "LDA against r²SCAN+rVV10": {"on_each_member's_sign": {"agree": 4, "disagree": 0, "too_close_to_tell": 1}, "on_each_pair's_order": {"agree": 9, "disagree": 0, "too_close_to_tell": 1}, "mean_difference": 1.6, "mean_absolute_difference_as_percent_of_the_mean_size": 12.8, "mean_absolute_difference_in_changes_between_members_as_percent_of_their_mean_size": 32.8}, "HSE06 against r²SCAN+rVV10": {"on_each_member's_sign": {"agree": 4, "disagree": 0, "too_close_to_tell": 1}, "on_each_pair's_order": {"agree": 9, "disagree": 0, "too_close_to_tell": 1}, "mean_difference": 0.94, "mean_absolute_difference_as_percent_of_the_mean_size": 11.4, "mean_absolute_difference_in_changes_between_members_as_percent_of_their_mean_size": 21.6}}}, {"quantity": "the polarisation that reverses by the tetragonal structure, in μC/cm²", "methods_and_checks": ["DFT, from structures that the learned potential PET-MAD proposed. Each semilocal functional has its own relaxations, and any other method is a single point on those of r²SCAN+rVV10. A film is a bulk cell, strained from its own composition's stress-free polar phase. The nearest checks against measurements follow, for r²SCAN+rVV10. The polarisation by the tetragonal route, against spontaneous ones inferred from Y-doped HfO2 films: 12% off on 3 values (mark 20%). This met our marks. That polarisation, against √3 times the remanent one of (111) HfO2 films with Ce, Y or Zr: 2.1 times as large on 5 values (mark 20%); the changes are 46% off; 2 of 2 go the right way. This missed our marks. A remanent value counts only the part of a film that is polar and switches."], "members": [{"member": "Si", "r²SCAN+rVV10": 50.1, "r²SCAN": 48.1, "PBEsol": 51.1, "LDA": 53.1}, {"member": "Ge", "r²SCAN+rVV10": 52.7, "r²SCAN": 50.6, "PBEsol": 53.6, "LDA": 55.6}, {"member": "Ce", "r²SCAN+rVV10": 57.4, "r²SCAN": 55.8, "PBEsol": 57.4, "LDA": 58.4}, {"member": "Ti", "r²SCAN+rVV10": 61.5, "r²SCAN": 59.4, "PBEsol": 61.9, "LDA": 63.4}, {"member": "Sn", "r²SCAN+rVV10": 59.4, "r²SCAN": 57.5, "PBEsol": 59.5, "LDA": 61.1}], "agreement": {"margin": 0.3, "all methods": {"on_each_member's_sign": {"agree": 5, "disagree": 0}, "on_each_pair's_order": {"agree": 10, "disagree": 0}}, "r²SCAN against r²SCAN+rVV10": {"on_each_member's_sign": {"agree": 5, "disagree": 0}, "on_each_pair's_order": {"agree": 10, "disagree": 0}, "mean_difference": -1.94, "mean_absolute_difference_as_percent_of_the_mean_size": 3.5, "mean_absolute_difference_in_changes_between_members_as_percent_of_their_mean_size": 4.1}, "PBEsol against r²SCAN+rVV10": {"on_each_member's_sign": {"agree": 5, "disagree": 0}, "on_each_pair's_order": {"agree": 10, "disagree": 0}, "mean_difference": 0.48, "mean_absolute_difference_as_percent_of_the_mean_size": 0.9, "mean_absolute_difference_in_changes_between_members_as_percent_of_their_mean_size": 9.5}, "LDA against r²SCAN+rVV10": {"on_each_member's_sign": {"agree": 5, "disagree": 0}, "on_each_pair's_order": {"agree": 10, "disagree": 0}, "mean_difference": 2.1, "mean_absolute_difference_as_percent_of_the_mean_size": 3.7, "mean_absolute_difference_in_changes_between_members_as_percent_of_their_mean_size": 17.6}}}, {"quantity": "the polarisation that reverses across the cation planes, in μC/cm²", "methods_and_checks": ["DFT, from structures that the learned potential PET-MAD proposed. Each semilocal functional has its own relaxations, and any other method is a single point on those of r²SCAN+rVV10. A film is a bulk cell, strained from its own composition's stress-free polar phase. The nearest checks against measurements follow, for r²SCAN+rVV10. The polarisation by the tetragonal route, against spontaneous ones inferred from Y-doped HfO2 films: 12% off on 3 values (mark 20%). This met our marks. That polarisation, against √3 times the remanent one of (111) HfO2 films with Ce, Y or Zr: 2.1 times as large on 5 values (mark 20%); the changes are 46% off; 2 of 2 go the right way. This missed our marks. A remanent value counts only the part of a film that is polar and switches."], "members": [{"member": "Si", "r²SCAN+rVV10": 79.2, "r²SCAN": 80.7, "PBEsol": 78.3, "LDA": 77.9}, {"member": "Ge", "r²SCAN+rVV10": 74.1, "r²SCAN": 75.5, "PBEsol": 73.5, "LDA": 73.7}, {"member": "Ce", "r²SCAN+rVV10": 67.5, "r²SCAN": 68.4, "PBEsol": 67.9, "LDA": 68.9}, {"member": "Ti", "r²SCAN+rVV10": 65.4, "r²SCAN": 66.7, "PBEsol": 65.4, "LDA": 66.0}, {"member": "Sn", "r²SCAN+rVV10": 66.7, "r²SCAN": 67.8, "PBEsol": 66.8, "LDA": 67.3}], "agreement": {"margin": 0.3, "all methods": {"on_each_member's_sign": {"agree": 5, "disagree": 0}, "on_each_pair's_order": {"agree": 10, "disagree": 0}}, "r²SCAN against r²SCAN+rVV10": {"on_each_member's_sign": {"agree": 5, "disagree": 0}, "on_each_pair's_order": {"agree": 10, "disagree": 0}, "mean_difference": 1.24, "mean_absolute_difference_as_percent_of_the_mean_size": 1.8, "mean_absolute_difference_in_changes_between_members_as_percent_of_their_mean_size": 4.3}, "PBEsol against r²SCAN+rVV10": {"on_each_member's_sign": {"agree": 5, "disagree": 0}, "on_each_pair's_order": {"agree": 10, "disagree": 0}, "mean_difference": -0.2, "mean_absolute_difference_as_percent_of_the_mean_size": 0.6, "mean_absolute_difference_in_changes_between_members_as_percent_of_their_mean_size": 9.4}, "LDA against r²SCAN+rVV10": {"on_each_member's_sign": {"agree": 5, "disagree": 0}, "on_each_pair's_order": {"agree": 10, "disagree": 0}, "mean_difference": 0.18, "mean_absolute_difference_as_percent_of_the_mean_size": 1.2, "mean_absolute_difference_in_changes_between_members_as_percent_of_their_mean_size": 18.3}}}]}